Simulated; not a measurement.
{"formula": "Y5Al3", "space_group": "I4/mcm", "property": "magnetic ground state among collinear orders", "method": {"name": "r²SCAN", "program": "dft", "known_error": "On metals with no moment on V to Ni or in an f shell in our tests, it told rightly whether a magnet has a net moment or is an antiferromagnet in 4 of 7, gave moments to 7 of 18 that have no magnetic order, and made weak magnets' moments several times too large. Its competing phases and elements may have used any of our builds. Put on one zero, their energies agreed within 0.13 meV per atom in nine of ten, but about one magnetic run in fifty ended in another state."}, "notes": ["The moments are spins alone, and a site's is that within a sphere whose radius is about 0.4 of its atom's shortest bond.", "A label such as Y2 counts that element's sites, in the structure's order.", "The polarisation is averaged over about 0.1 eV."], "caution": "Some of these results are doubtful; see the notes after them.", "structure": {"cell": {"a": 7.841, "c": 14.184}, "sites": [["Y", "4c", 0, 0, 0], ["Y", "16l", 0.1692, 0.6692, 0.1475], ["Al", "4a", 0, 0, 0.25], ["Al", "8h", 0.3795, 0.8795, 0]], "relaxed_in": "r²SCAN", "starting_structure": "a calculated one from the Alexandria database"}, "values": {"magnetic_order": "ferromagnetic", "kind_of_order_is_decided_in_this_method": false, "net_moment_μB_per_formula_unit": 1.1, "magnetisation_T": 0.059, "site_moments_μB": {"Y2": 0.09, "Al1": 0.04}, "spin_polarisation_at_fermi_level_percent": 10, "list_of_orders": [{"order": "parallel spins", "energy_meV_per_magnetic_atom": 0}, {"order": "no moments", "energy_meV_per_magnetic_atom": 6.2}]}, "ground_state": {"method": "r²SCAN", "program": "dft", "energy_above_hull_meV_per_atom": 7}, "notes_on_the_results": {"notes": ["By their coarse meshes of k-points, the list's energies can be several meV off.", "Learned potentials relaxed some other structures of this formula and put them higher, and DFT didn't calculate them, so one may still be lower.", "The magnetic order is undecided, since a rougher run with opposed spins, which are slight within the atomic spheres, ended near or below parallel spins and wasn't followed up. The values are for the lowest of the other states. DFT often gives a metal weak moments that the real one lacks, so this one's may not be real.", "No state is clearly lower than this one, of those found from seven collinear starts. The list's distances and energies, per magnetic atom, are from rougher runs with fewer k-points, on the structure relaxed from parallel spins. With the full k-points, and relaxed only where that promised a gain, the best other state lies 6.4 meV per magnetic atom higher. One rougher run, whose opposed spins are slight within the atomic spheres, ended 2.2 meV per magnetic atom above parallel spins, and isn't counted among the other states. So parallel spins may lead by less or not at all. The atoms that count as magnetic here are 4/5 of the Y."]}}